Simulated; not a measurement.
{"formula": "Ca2ZrVO6", "space_group": "C2/m", "property": "refractive index and optical absorption", "method": {"name": "r²SCAN+U by independent particles, moved to HSE06's gap, without excitons, local fields, phonons or spin–orbit coupling", "program": "dft", "known_error": "We have no test on magnets, and in our tests on 54 other crystals with direct gaps over 1.2 eV, it missed the refractive index measured below the gap by 3% on average."}, "notes": ["The onsets share the error of HSE06's gap. In our tests on seven magnetic oxides of Ti or V, HSE06's gap was 0.9 to 2.2 eV wider than the measured one.", "The remaining notes are on the crystal's structure and ground state.", "r²SCAN+U can choose the wrong magnetic order, or give one to a crystal that really has none.", "A U can give moments to a compound with one d electron that really has none, as it does the metal SrVO₃, and VO₂, whose ions really pair."], "caution": "Some of these results are doubtful; see the notes after them.", "values": {"refractive_index_at_long_wavelengths": 2.11, "electronic_permittivity": 4.47, "refractive_index_at_589_nm": 2.18, "refractive_index_at_589_nm_by_polarisation": {"at 23° from b": 2.14, "at 31° from c": 2.15, "at 56° from a": 2.24}, "birefringence_at_long_wavelengths": 0.088, "birefringence_at_589_nm": 0.103, "abbe_number": null, "onset_of_direct_absorption_at_1_per_μm_eV": 2.97, "onset_above_band_gap_eV": 0.39, "onset_of_direct_absorption_at_10_per_μm_eV": 4.45, "direct_absorption_at_589_nm_per_μm": 0, "efficiency_of_an_ideal_solar_cell_0.5_μm_thick_by_direct_absorption_percent": 4.0}, "structure": {"cell": {"a": 9.452, "b": 5.589, "c": 5.56, "beta": 125.61}, "sites": [["Ca", "4i", 0.2485, 0, 0.7282], ["Zr", "2a", 0, 0, 0], ["V", "2d", 0, 0.5, 0.5], ["O", "4i", 0.2656, 0, 0.1681], ["O", "8j", 0.0545, 0.2556, 0.3117]], "relaxed_in": "r²SCAN+U (U = 1 eV on V)", "starting_structure": "a calculated one from the Alexandria database"}, "ground_state": {"method": "r²SCAN+U", "program": "dft", "energy_above_hull_meV_per_atom": 40, "magnetic_order": "antiferromagnetic"}, "notes_on_the_results": {"notes": ["Every transition is moved up by 1.55 eV, which makes the least direct gap 2.60 eV, as in HSE06. That is also its band gap, to within 0.02 eV.", "The transition across r²SCAN+U's least direct gap is forbidden or nearly so: its Kane energy 2|p|²/m is under 0.01 eV. The first transition at that point whose mean Kane energy is 1 eV or more lies 1.67 eV higher.", "Direct absorption that is under 1 per μm, but can still matter in a thick piece, begins at the least direct gap of 2.60 eV.", "Some polarisation reaches 1 per μm at 2.76 eV, and each has done so by 3.87 eV. But they don't all reach it at once until 4.38 eV.", "Up to 10 eV, the mean ε₂, smoothed by 0.1 eV, has peaks of 0.14 at 3.0 eV, 3.8 at 4.9 eV and 6.5 at 8.3 eV.", "The mean index rises by 0.0579 from 656 to 486 nm, for an Abbe number of 20.4, which doesn't count, since the crystal absorbs at or near those wavelengths.", "Sunlight (AM1.5G) offers 5.3 mA/cm² above the band gap of 2.58 eV, of which a film 500 nm thick on a mirror, with no reflection at its front, absorbs 1.9. With only the radiative loss of a perfect absorber with that gap, a film's efficiency would be 4.0%. That is as uncertain as the absorption near the edge.", "The shift exceeds the gap that it corrects, so the strength of the absorption near the edge is uncertain. Where that absorption is strong, the index is uncertain too, even at long wavelengths. In a magnet one shift for all transitions is crude, and those within an ion's own shell, which colour many such crystals, are missing."]}, "run_times": {"this_property": ["HSE06 single point with band energies (20 atoms, 32 k-points, bands at 2 k-points, spin-polarised): 63 s on 16 vCPUs (AMD EPYC).", "r²SCAN+U single point with independent-particle optics (20 atoms, 192 k-points, 176 bands, k·p interpolation between the k-points, spin-polarised): 2.4 min on 16 vCPUs (AMD EPYC).", "r²SCAN+U single point with independent-particle optics (20 atoms, 192 k-points, 1 k-point for the optics, 66 empty bands, spin-polarised): 77 s on 16 vCPUs (AMD EPYC).", "Together these used 76 vCPU-minutes."]}}